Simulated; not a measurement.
{"property": "adsorption energy", "adsorbate": "Ni(PF3)4", "adsorbate_name": "tetrakis(trifluorophosphine)nickel", "adsorbate_formula": "F12NiP4", "surface": "α-cristobalite SiO₂(101) with 4.9 single silanols per nm²", "series": ["Adsorption of compounds of Ni on α-cristobalite SiO₂(101) with 4.9 single silanols per nm², changing the ligands", "Adsorption of Ni(PF3)4 on the metals, nitrides and oxides that meet in selective deposition, changing the surface"], "definition": "The energy of the slab with one adsorbate, less those of the relaxed clean slab and the free adsorbate, so that a negative one means binding. It has no zero-point, thermal or spin–orbit term.", "method": "Plane-wave PAW DFT, with a dipole correction and Gaussian smearing of 0.01 eV, extrapolated to none. r²SCAN+rVV10 relaxed the slabs at a cutoff of 570 eV with the Γ point. rev-vdW-DF2, RPBE-D3, HSE06-D3 and ωB97M-V are self-consistent single points on those structures, at 510 eV (570 for ωB97M-V). D3 is the dftd3 library's, with zero damping for RPBE and Becke–Johnson damping for HSE06. The free adsorbate is in a box, at Γ, relaxed from a conformer that the learned potential OrbMol chose. The DFT code's cutoffs are the middle of a smooth edge, and its single points have its search for lower electronic states. The slab's runs have no spin, and that with the adsorbate was tested for a magnetic state.", "slab": "The slab was cut from the bulk crystal, with two sheets of tetrahedra. Its lowest layers are held at the bulk's places, and their cut bonds are capped with H. Its top was annealed with the learned potential PET-MAD-S 1.6, and r²SCAN+rVV10 then chose among several forms. Its cell has 64 O, 32 Si and 16 H, and one adsorbate on one side, which is 0.61 per nm².", "search": "The learned potential PET-MAD with D3 and another learned potential proposed poses from 240 starts and 48 further moves. DFT took a few steps in 10 trials, and went on to relax 4. The search was for the whole molecule, and didn't look for its reactions, whose products may lie much lower. Starts were put in contact, so a barrier may lie between the gas and a structure here.", "known_errors": "Against 14 measured energies of small molecules on hydroxylated silica, r²SCAN+rVV10 failed our check. It missed them by 0.51 eV on average (95% of their mean), mostly binding too strongly, and changes between like cases by 0.30 eV (326%). The other methods' errors in the energies were 83% in rev-vdW-DF2, 78% in RPBE-D3, 101% in HSE06-D3 and 93% in ωB97M-V. All but one of those cases set a powder against the best site of a small patch of glass, which has deep hollows and strained Si. They leave out additions across a Si–O bond, by a rule made after the first results. On quartz, the one crystal, r²SCAN+rVV10's error was 5%. None of those adsorbates had F or Ni or P. In 76 adsorptions of molecules on silicon and, less often, its oxide and nitride, mostly weak ones, the mean differences from our values corrected to CCSD(T) were 8% (0.05 eV) for r²SCAN+rVV10, 10% for rev-vdW-DF2, 12% for ωB97M-V, 15% for RPBE-D3 and 17% for HSE06-D3. In 70 random cases, two searches that were at least as thorough as this one differed by over 0.05 eV in five (by up to 1.2 eV, or about 50%), and in a sixth only one of them found a minimum with the molecule whole. So a lower structure is missed in a few per cent or more. In 25 cases, 1.3 to 2 times the area moved the energy by 0.02 eV on average (1%), and 0.19 at most. In 27 cases on nine crystalline faces, a slab half as thick again moved it by 0.01 eV on average (1%) and 0.08 at most, but on rutile TiO₂(110) the thickness moved it by up to 0.3 eV (12%).", "adsorption_energy_eV": {"r²SCAN+rVV10": -0.76, "rev-vdW-DF2": -0.57, "RPBE-D3": -0.58, "HSE06-D3": -0.75, "ωB97M-V": -0.76}, "agreement": "The 5 functionals agree on the sign. They span 0.19 eV, or 25% of r²SCAN+rVV10's value.", "log10_of_the_desorption_rate_per_s": {"about": "Only an estimate, which takes the binding energy for the barrier. Its prefactor of 1e16 per second is assumed, and could be off by two or three powers of ten. Each 0.1 eV of error in the energy is about another, and r²SCAN+rVV10 mostly binds too strongly, so the true rate is probably higher, and may lie outside the range. A reaction may come first.", "150 °C": {"r²SCAN+rVV10": 7, "range_over_the_functionals": [7, 9]}, "300 °C": {"r²SCAN+rVV10": 9, "range_over_the_functionals": [9, 11]}}, "in_r²SCAN+rVV10": {"geometry": {"about": "A bond here is a distance within 0.4 Å of the sum of two covalent radii, or 0.3 Å with H.", "binding": "No atom of it is within bonding distance of the surface. It accepts 1 hydrogen bond.", "hydrogen_bonds_ang": [{"surface O–H···F": 2.16}], "height_of_its_lowest_F_over_the_outermost_O_ang": 0.74, "its_most_changed_bonds_free_and_adsorbed_ang": {"P–F": [[1.56, 1.577], [1.56, 1.565], [1.56, 1.563], [1.56, 1.559]]}, "largest_move_in_the_slab_but_for_H_ang": {"O": 0.16}, "shortest_distance_to_its_periodic_images_ang": 7.03}, "parts_of_the_energy_eV": {"straining_the_slab": 0.04, "straining_the_adsorbate": 0.02, "joining_the_two_in_those_shapes": -0.82}, "rVV10's_term_within_the_whole_eV": -0.46, "bader_charges_e": {"net_on_the_adsorbate's_atoms": -0.03, "at_its_closest_bonds_before_and_after": {"surface H (which had bonds to 1 O)": [0.62, 0.63], "adsorbate F (which had bonds to 1 P)": [-0.82, -0.83]}}, "dipole_of_the_free_adsorbate_debye": 0.0, "shift_of_the_vacuum_level_on_adsorption_eV": 0.01, "other_relaxed_structures": [{"binding": "No atom of it is within bonding distance of the surface, and it has no ordinary hydrogen bond.", "energy_from_the_same_zero_eV": -0.71}], "structure": {"about": "In Å, from the slab's nearest atom, with z along the outward normal.", "cell_ang": [[12.857, 0.0, 0.0], [-2.052, 12.692, 0.0], [0.0, 0.0, 29.0]], "adsorbate": ["Ni 4.46 -1.12 2.47", "F 5.01 1.95 2.16", "P 4.86 0.60 1.39", "F 3.83 1.07 0.32", "F 6.16 0.70 0.53", "F 1.61 -0.89 1.14", "P 2.45 -1.56 2.29", "F 1.50 -1.17 3.47", "F 1.95 -3.02 2.09", "F 6.34 -2.54 0.37", "P 5.60 -2.69 1.73", "F 6.80 -3.20 2.58", "F 4.92 -4.08 1.46", "F 5.79 -1.88 5.22", "P 4.95 -0.81 4.46", "F 3.81 -0.64 5.51", "F 5.79 0.45 4.85"], "nearest_atoms_of_the_slab": ["H 0.00 0.00 0.00", "H 3.42 -3.66 -0.46", "H 0.72 -2.92 -0.29", "H 4.51 -5.95 -0.39", "O 3.27 -2.70 -0.46", "H 6.30 3.49 -0.42", "O 5.93 1.47 -2.35", "O 4.77 -0.89 -1.75", "O 5.88 -4.20 -2.19", "O 5.38 3.52 -0.74", "O -0.59 0.66 -0.38", "O 3.57 2.50 -2.42", "O 3.63 -5.90 -0.78", "O 6.87 -5.76 -0.41", "O 9.10 0.34 -0.73", "O -0.16 -2.89 -0.70", "Si 5.83 -0.10 -2.70", "Si 5.12 2.86 -2.20", "O 8.47 -4.04 -1.75", "O 2.18 -1.04 -2.17", "Si 7.21 -5.05 -1.83", "O 7.30 -0.70 -2.42", "H 8.93 2.88 -0.25", "Si 3.52 -1.91 -1.87", "O 1.04 2.33 -1.73", "H 7.27 -6.62 -0.23"]}}, "orbital_levels_from_the_vacuum_eV": {"about": "A thin slab's edges differ from a thick crystal's, and may be those of either face. An empty level within 1.2 eV of the vacuum is left out.", "r²SCAN+rVV10": {"clean_slab_over_the_whole_zone": {"highest_filled": -8.31, "lowest_empty": -1.59}, "free_adsorbate": {"highest_filled": -7.12, "lowest_empty": -1.85}, "with_the_adsorbate_on_the_mesh": {"highest_filled": -7.01, "lowest_empty": -1.91, "shares_of_those_on_the_adsorbate": [0.97, 0.99]}}, "HSE06": {"clean_slab_over_the_whole_zone": {"highest_filled": -9.17, "lowest_empty": -1.4}, "free_adsorbate": {"highest_filled": -7.86, "lowest_empty": -1.56}, "with_the_adsorbate_on_the_mesh": {"highest_filled": -7.76, "lowest_empty": -1.59, "shares_of_those_on_the_adsorbate": [0.97, 0.99]}}}, "runs_below": "They are those on the slab with its adsorbate, and any that ran out of memory. The references' had like inputs, and are left out with their warnings. The first steps were stopped after six on purpose, which the DFT code can call a failure.", "run_times": ["relaxations with a learned potential, and not DFT (129 atoms): 62 s on one shared H100.", "search for poses with the learned potential PET-MAD-S 1.6.0 and D3 (129 atoms): 1,623 s on 16 vCPUs (AMD EPYC).", "r²SCAN+rVV10 first steps from several poses in the DFT code, 3 runs (129 atoms): 236 to 528 s each on 8 vCPUs (AMD EPYC).", "r²SCAN+rVV10 relaxation, 4 runs (129 atoms): 61 to 250 s each on 8 vCPUs (AMD EPYC).", "run in the DFT code that needed more memory, 3 runs: 165 to 207 s each on 8 vCPUs (AMD EPYC, Intel Xeon).", "r²SCAN+rVV10 single point, 3 runs (129 atoms): 73 to 174 s each on 16 vCPUs (AMD EPYC, Intel Xeon).", "rev-vdW-DF2 and RPBE single points (129 atoms): 62 s on 8 vCPUs (AMD EPYC).", "HSE06 single point (129 atoms): 16 s on one H200.", "ωB97M-V single point (129 atoms): 24 s on one H200."]}